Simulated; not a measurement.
{"series": "Wet etching of Si(OSiH₃)₂(NH₂)–NHSiH₃, with 3 further water molecules", "what_changes": "the etchant", "about": "These values are gathered from the members' own records, and the series may have further members that aren't given here. A pair of members is compared in the methods that have both. The methods disagree on it if two put it in opposite orders, each by more than any stated margin, and it's otherwise too close to tell if one is within that margin. Signs are counted likewise. A percentage is null where the mean size is within the margin. Agreement between methods doesn't show that they're right.", "quantities": [{"quantity": "the free-energy barrier at 25 °C, in kJ/mol, as the largest rise from the separate reactants, their complex or an intermediate", "methods_and_checks": ["Each cluster is a free molecule, whose name gives the bond that breaks after a dash, or as atoms 1 and 2 of its SMILES, and one step's rate isn't a film's etch rate. The functionals' values are def2-TZVPD single points by PySCF 2.15.1, in SMD water unless another continuum is named, on B3LYP-D4's structures, which a learned potential proposed, and with B3LYP-D4's vibrations. Any CCSD(T) is Psi4 1.11's DLPNO, with MP2's correction to the basis limit and ωB97M-V's solvation. The separate reactants are the cluster alone, and the etchant with its waters, each at 1 mol/L but for water, which is pure. Every method's barrier is along the path whose top is the lowest found by ωB97M-V, though it may start from a minimum beside that path, and every method's highest free energy is on that same path, which needn't be the lowest by the other methods. These calculations missed their check against measurements. ωB97M-V's barriers are 13 kJ/mol (17%) off on average for molecules in water, and order 49 of 53 clearly different pairs rightly, but its differences are about as far off as the measured ones are large. Against films' etch rates it's 27 kJ/mol (30%) off for Si, Ge and their compounds, and 44 (54%) too low for metals' oxides. It orders only 24 of 35 clear pairs of films rightly, and wrongly makes nitride faster than silica in dilute HF, and Ge slower than Si in H₂O₂.", {"for": ["OH⁻", "H₃O⁺ (hydrolysis)", "water, helped by NH₃", "OH⁻ with N(CH₃)₄⁺"], "about": "Water's own path also runs in such a bath, so a barrier above water's doesn't mean that this etchant slows the step."}, {"for": ["two HF", "HF with H₃O⁺", "F⁻ with NH₄⁺", "HF₂⁻ with NH₄⁺", "HF with HCl", "H₃PO₄ with H₃O⁺", "OH⁻ with N(CH₃)₄⁺"], "about": "The etchant's parts start together, and the cost of bringing them together from a dilute bath is left out."}]}, {"quantity": "the path's highest free energy above the separate reactants at 25 °C, in kJ/mol", "methods_and_checks": ["Each cluster is a free molecule, whose name gives the bond that breaks after a dash, or as atoms 1 and 2 of its SMILES, and one step's rate isn't a film's etch rate. The functionals' values are def2-TZVPD single points by PySCF 2.15.1, in SMD water unless another continuum is named, on B3LYP-D4's structures, which a learned potential proposed, and with B3LYP-D4's vibrations. Any CCSD(T) is Psi4 1.11's DLPNO, with MP2's correction to the basis limit and ωB97M-V's solvation. The separate reactants are the cluster alone, and the etchant with its waters, each at 1 mol/L but for water, which is pure. Every method's barrier is along the path whose top is the lowest found by ωB97M-V, though it may start from a minimum beside that path, and every method's highest free energy is on that same path, which needn't be the lowest by the other methods. These calculations missed their check against measurements. ωB97M-V's barriers are 13 kJ/mol (17%) off on average for molecules in water, and order 49 of 53 clearly different pairs rightly, but its differences are about as far off as the measured ones are large. Against films' etch rates it's 27 kJ/mol (30%) off for Si, Ge and their compounds, and 44 (54%) too low for metals' oxides. It orders only 24 of 35 clear pairs of films rightly, and wrongly makes nitride faster than silica in dilute HF, and Ge slower than Si in H₂O₂.", {"for": ["OH⁻", "H₃O⁺ (hydrolysis)", "water, helped by NH₃", "OH⁻ with N(CH₃)₄⁺"], "about": "Water's own path also runs in such a bath, so a barrier above water's doesn't mean that this etchant slows the step."}, {"for": ["two HF", "HF with H₃O⁺", "F⁻ with NH₄⁺", "HF₂⁻ with NH₄⁺", "HF with HCl", "H₃PO₄ with H₃O⁺", "OH⁻ with N(CH₃)₄⁺"], "about": "The etchant's parts start together, and the cost of bringing them together from a dilute bath is left out."}], "members": [{"member": "water", "ωB97M-V": 86.8, "PBE0-D3(BJ)": 77.4, "r²SCAN-D4": 66.7, "LC-ωPBE-D3(BJ)": 82.6, "ωB97M-V in C-PCM": 93.7}, {"member": "OH⁻", "ωB97M-V": 48.4, "PBE0-D3(BJ)": 52.2, "r²SCAN-D4": 44.2, "LC-ωPBE-D3(BJ)": 55.7, "ωB97M-V in C-PCM": 47.6}, {"member": "H₃O⁺ (hydrolysis)", "ωB97M-V": 23.7, "PBE0-D3(BJ)": 28.6, "r²SCAN-D4": 25.5, "LC-ωPBE-D3(BJ)": 26.1, "ωB97M-V in C-PCM": 21.9}, {"member": "HF", "ωB97M-V": 26.0, "PBE0-D3(BJ)": 26.4, "r²SCAN-D4": 19.0, "LC-ωPBE-D3(BJ)": 24.7, "ωB97M-V in C-PCM": 34.4}, {"member": "F⁻", "ωB97M-V": 82.2, "PBE0-D3(BJ)": 88.0, "r²SCAN-D4": 73.0, "LC-ωPBE-D3(BJ)": 89.3, "ωB97M-V in C-PCM": 86.6}, {"member": "HF₂⁻", "ωB97M-V": 49.9, "PBE0-D3(BJ)": 50.8, "r²SCAN-D4": 39.3, "LC-ωPBE-D3(BJ)": 52.6, "ωB97M-V in C-PCM": 60.4}, {"member": "two HF", "ωB97M-V": 8.2, "PBE0-D3(BJ)": 15.0, "r²SCAN-D4": 7.4, "LC-ωPBE-D3(BJ)": 13.3, "ωB97M-V in C-PCM": 14.0}, {"member": "H₂F₃⁻", "ωB97M-V": 22.1, "PBE0-D3(BJ)": 32.3, "r²SCAN-D4": 17.7, "LC-ωPBE-D3(BJ)": 29.5, "ωB97M-V in C-PCM": 43.9}, {"member": "HF with H₃O⁺", "ωB97M-V": -0.1, "PBE0-D3(BJ)": 6.7, "r²SCAN-D4": 2.7, "LC-ωPBE-D3(BJ)": 3.8, "ωB97M-V in C-PCM": -2.1}, {"member": "F⁻ with NH₄⁺", "ωB97M-V": 49.9, "PBE0-D3(BJ)": 57.1, "r²SCAN-D4": 49.2, "LC-ωPBE-D3(BJ)": 59.6, "ωB97M-V in C-PCM": 46.0}, {"member": "HF₂⁻ with NH₄⁺", "ωB97M-V": 28.9, "PBE0-D3(BJ)": 32.1, "r²SCAN-D4": 22.8, "LC-ωPBE-D3(BJ)": 28.0, "ωB97M-V in C-PCM": 48.2}, {"member": "HF with HCl", "ωB97M-V": -6.4, "PBE0-D3(BJ)": -0.9, "r²SCAN-D4": -5.4, "LC-ωPBE-D3(BJ)": -3.0, "ωB97M-V in C-PCM": -6.0}, {"member": "H₃PO₄", "ωB97M-V": 23.8, "PBE0-D3(BJ)": 22.1, "r²SCAN-D4": 20.4, "LC-ωPBE-D3(BJ)": 22.5, "ωB97M-V in C-PCM": 27.5}, {"member": "H₂PO₄⁻", "ωB97M-V": 40.5, "PBE0-D3(BJ)": 39.9, "r²SCAN-D4": 34.1, "LC-ωPBE-D3(BJ)": 39.6, "ωB97M-V in C-PCM": 45.4}, {"member": "H₃PO₄ with H₃O⁺", "ωB97M-V": 3.4, "PBE0-D3(BJ)": 2.1, "r²SCAN-D4": 5.1, "LC-ωPBE-D3(BJ)": 2.0, "ωB97M-V in C-PCM": 10.4}, {"member": "water, helped by NH₃", "ωB97M-V": 49.5, "PBE0-D3(BJ)": 44.3, "r²SCAN-D4": 36.2, "LC-ωPBE-D3(BJ)": 44.0, "ωB97M-V in C-PCM": 63.0}, {"member": "OH⁻ with N(CH₃)₄⁺", "ωB97M-V": 43.7, "PBE0-D3(BJ)": 46.4, "r²SCAN-D4": 44.4, "LC-ωPBE-D3(BJ)": 46.4, "ωB97M-V in C-PCM": 45.6}, {"member": "HO₂⁻, keeping its O–O bond", "ωB97M-V": 51.2, "PBE0-D3(BJ)": 55.7, "r²SCAN-D4": 45.3, "LC-ωPBE-D3(BJ)": 59.6, "ωB97M-V in C-PCM": 52.6}], "agreement": {"margin": 4.0, "all methods": {"on_each_member's_sign": {"agree": 15, "disagree": 0, "too_close_to_tell": 3}, "on_each_pair's_order": {"agree": 111, "disagree": 13, "too_close_to_tell": 29}}, "PBE0-D3(BJ) against ωB97M-V": {"on_each_member's_sign": {"agree": 15, "disagree": 0, "too_close_to_tell": 3}, "on_each_pair's_order": {"agree": 129, "disagree": 1, "too_close_to_tell": 23}, "mean_difference": 2.47, "mean_absolute_difference_as_percent_of_the_mean_size": 12.5, "mean_absolute_difference_in_changes_between_members_as_percent_of_their_mean_size": 18.6}, "r²SCAN-D4 against ωB97M-V": {"on_each_member's_sign": {"agree": 16, "disagree": 0, "too_close_to_tell": 2}, "on_each_pair's_order": {"agree": 125, "disagree": 3, "too_close_to_tell": 25}, "mean_difference": -4.67, "mean_absolute_difference_as_percent_of_the_mean_size": 15.5, "mean_absolute_difference_in_changes_between_members_as_percent_of_their_mean_size": 22.8}, "LC-ωPBE-D3(BJ) against ωB97M-V": {"on_each_member's_sign": {"agree": 15, "disagree": 0, "too_close_to_tell": 3}, "on_each_pair's_order": {"agree": 130, "disagree": 1, "too_close_to_tell": 22}, "mean_difference": 2.48, "mean_absolute_difference_as_percent_of_the_mean_size": 11.7, "mean_absolute_difference_in_changes_between_members_as_percent_of_their_mean_size": 17.7}, "ωB97M-V in C-PCM against ωB97M-V": {"on_each_member's_sign": {"agree": 16, "disagree": 0, "too_close_to_tell": 2}, "on_each_pair's_order": {"agree": 120, "disagree": 0, "too_close_to_tell": 33}, "mean_difference": 5.63, "mean_absolute_difference_as_percent_of_the_mean_size": 18.4, "mean_absolute_difference_in_changes_between_members_as_percent_of_their_mean_size": 27.1}}}, {"quantity": "the free energy of the whole reaction with the neutral reagent, between separate molecules with no explicit water at 25 °C, in kJ/mol", "methods_and_checks": ["Each cluster is a free molecule, whose name gives the bond that breaks after a dash, or as atoms 1 and 2 of its SMILES, and one step's rate isn't a film's etch rate. The functionals' values are def2-TZVPD single points by PySCF 2.15.1, in SMD water unless another continuum is named, on B3LYP-D4's structures, which a learned potential proposed, and with B3LYP-D4's vibrations. Any CCSD(T) is Psi4 1.11's DLPNO, with MP2's correction to the basis limit and ωB97M-V's solvation. The separate reactants are the cluster alone, and the etchant with its waters, each at 1 mol/L but for water, which is pure.", "Against eight measured equilibria, ωB97M-V's net reactions are 28 kJ/mol (109%) too favourable for the four in which HF replaces a borate's OH, and 6 (47%) off on average for the rest.", {"for": ["HF"], "about": "Against the NBS tables (Wagman et al., J. Phys. Chem. Ref. Data 11, Suppl. 2, 1982), ωB97M-V in SMD hydrates a lone HF 14 kJ/mol (43%) too weakly, and a water 4 kJ/mol (16%) too strongly, which by itself makes the side with HF too high."}], "members": [{"member": "water", "ωB97M-V": -33.4, "PBE0-D3(BJ)": -29.7, "r²SCAN-D4": -36.4, "LC-ωPBE-D3(BJ)": -27.2, "CCSD(T)": -32.9, "ωB97M-V in C-PCM": -37.7}, {"member": "HF", "ωB97M-V": -71.6, "PBE0-D3(BJ)": -66.9, "r²SCAN-D4": -76.5, "LC-ωPBE-D3(BJ)": -64.8, "CCSD(T)": -72.2, "ωB97M-V in C-PCM": -73.5}, {"member": "H₃PO₄", "note": "The form of N[Si](O[SiH3])(O[SiH3])OP(=O)(O)O that is used has NH₃(Si) and O(P) in place of the named form's NH₂(Si) and OH(P), since none was found that is clearly lower by ωB97M-V.", "ωB97M-V": -38.9, "PBE0-D3(BJ)": -40.6, "r²SCAN-D4": -45.0, "LC-ωPBE-D3(BJ)": -40.3, "CCSD(T)": -40.7, "ωB97M-V in C-PCM": -33.9}], "agreement": {"margin": 4.0, "all methods": {"on_each_member's_sign": {"agree": 3, "disagree": 0}, "on_each_pair's_order": {"agree": 2, "disagree": 0, "too_close_to_tell": 1}}, "PBE0-D3(BJ) against ωB97M-V": {"on_each_member's_sign": {"agree": 3, "disagree": 0}, "on_each_pair's_order": {"agree": 3, "disagree": 0}, "mean_difference": 2.23, "mean_absolute_difference_as_percent_of_the_mean_size": 7.0, "mean_absolute_difference_in_changes_between_members_as_percent_of_their_mean_size": 16.8}, "r²SCAN-D4 against ωB97M-V": {"on_each_member's_sign": {"agree": 3, "disagree": 0}, "on_each_pair's_order": {"agree": 3, "disagree": 0}, "mean_difference": -4.67, "mean_absolute_difference_as_percent_of_the_mean_size": 9.7, "mean_absolute_difference_in_changes_between_members_as_percent_of_their_mean_size": 8.1}, "LC-ωPBE-D3(BJ) against ωB97M-V": {"on_each_member's_sign": {"agree": 3, "disagree": 0}, "on_each_pair's_order": {"agree": 3, "disagree": 0}, "mean_difference": 3.87, "mean_absolute_difference_as_percent_of_the_mean_size": 10.0, "mean_absolute_difference_in_changes_between_members_as_percent_of_their_mean_size": 21.5}, "CCSD(T) against ωB97M-V": {"on_each_member's_sign": {"agree": 3, "disagree": 0}, "on_each_pair's_order": {"agree": 3, "disagree": 0}, "mean_difference": -0.633, "mean_absolute_difference_as_percent_of_the_mean_size": 2.0, "mean_absolute_difference_in_changes_between_members_as_percent_of_their_mean_size": 6.0}, "ωB97M-V in C-PCM against ωB97M-V": {"on_each_member's_sign": {"agree": 3, "disagree": 0}, "on_each_pair's_order": {"agree": 2, "disagree": 0, "too_close_to_tell": 1}, "mean_difference": -0.4, "mean_absolute_difference_as_percent_of_the_mean_size": 7.8, "mean_absolute_difference_in_changes_between_members_as_percent_of_their_mean_size": 24.3}}}]}